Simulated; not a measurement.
{"material": "amorphous Ge₃₀Sb₁₆Te₄₈Se₆", "family": "selector and phase-change alloys", "design": {"base": "Te", "second": "Sb", "second_percent": 16, "third": "Ge", "third_percent": 30, "fourth": "Se", "fourth_percent": 6}, "nominal_atomic_percent": {"Ge": 30.0, "Sb": 16.0, "Se": 6.0, "Te": 48.0}, "method": "One cell of this glass, which learned potentials quenched from the melt and DFT then relaxed. One cell's values scatter about the glass's. The melts were cooled under a load, which was chosen to bring six trial glasses near their measured densities. So fast a quench leaves more disorder than a real glass has, and the composition may really crystallise or unmix. The cells were relaxed in r²SCAN+rVV10 at one k-point, without spin, first by VASP and then more tightly by our DFT code, which moved this cell's atoms by up to 0.04 Å. The density, the neighbours, the spectrum and HSE06's levels are our DFT code's, of the cells as it left them. The moduli, the formation energy and any dielectric constant are VASP's, of the cells as VASP had left them. A cell counts as relaxed if no force is over 0.15 eV/Å. A learned potential proposes how the ions follow a strain or a field, and directions in which it slides are pinned. That can leave one cell's modulus a fifth too high. The moduli are Voigt's averages, an upper bound. Neighbours are counted within 0.4 Å of the sum of their covalent radii but not across four-membered rings, and their means are over the atoms. The mean bond length averages each kind of bond's median. The formation energy is from the elements' crystals and molecules, whose runs had their own cutoff and k-meshes, with no correction. The electrons' responses are plain r²SCAN's. The spectrum is our DFT code's, of independent electrons on a 2×2×2 mesh, with the empty bands raised by HSE06's shift. Tauc's line is fitted where α is 100,000 to 400,000 per cm. The index is at 1550 nm, from that spectrum alone. The index leaves out the defects' absorption, below the Tauc gap or under 0.25 eV in r²SCAN. A nearly gapless cell's index can be a fifth from the others'. In plain r²SCAN this cell's gap is 0.28 eV at Γ, but 0.03 eV on the spectrum's mesh, so a gap at Γ overstates its band gap.", "check_against_measurements": {"summary": "Against measurements on chalcogenide films and glasses, this method's mean error, and its root-mean-square error in a change, were: density 3% low and 4% (32 cases, and 1 with no value); Young's modulus 14% low and 20% (32 cases); index 7% high and 11% (18 cases); dielectric constant κ 4% high and 24% (8 cases, and 2 with no value); Tauc gap 22% low and 29% (27 cases). Over amorphous materials of all sorts, they were 1% high and 2% for 50 bond lengths, and 1% high and 13% for 53 coordination numbers. Between like materials the Tauc gap did no better than predicting no change. There were too few cases to judge dielectric constant κ. No formation energy or thermal conductivity was compared. The check didn't have our DFT code's relaxation, spectra and levels, so the errors with those are untested.", "properties": {"density": {"bar": "met", "least_change_taken_as_resolved": "10%"}, "Young's modulus": {"bar": "missed, with an error in a change of 20%, against a bar of 13% and 44% for predicting no change", "least_change_taken_as_resolved": "22%"}, "refractive index": {"bar": "missed, with an error in a change of 11%, against a bar of 3.5% and 22% for predicting no change", "least_change_taken_as_resolved": "13%"}, "mean bond length": {"bar": "missed, with an error in a change of 2.7% among films, against a bar of 2% and 22% for predicting no change", "least_change_taken_as_resolved": "4%"}, "mean coordination number": {"bar": "missed, with an error in a change of 13% (15% among films), against a bar of 10% and 69% for predicting no change", "least_change_taken_as_resolved": "17%"}}, "failed": {"Tauc gap, between like materials": "an error in a change of 29%, against a bar of 9% and 24% for predicting no change"}}, "atoms_in_the_cell": {"Ge": 30, "Sb": 16, "Se": 6, "Te": 48}, "density_g_per_cm3": 5.65, "youngs_modulus_gpa": null, "mean_coordination": 2.88, "mean_bond_length_angstrom": 2.777, "formation_energy_ev_per_atom": 0.018, "refractive_index": 4.743, "tauc_gap_ev": 0.614, "bulk_modulus_gpa": null, "shear_modulus_gpa": null, "hse06_gap_between_levels_at_gamma_ev": 0.426, "failures": ["It gave no response to a field. As VASP had left it, its gap in r²SCAN is under 0.25 eV, which is too narrow for a finite field."], "structure_from_the_learned_potential": {"cubic_cell_side_angstrom": 14.619, "positions_angstrom": {"Ge": [[13.099, 2.79, 11.385], [7.509, 13.131, 11.407], [8.853, 0.882, 4.977], [5.964, 3.691, 12.88], [11.297, 5.493, 7.256], [14.126, 5.839, 3.469], [3.71, 2.945, 7.244], [11.264, 2.134, 8.189], [1.92, 3.45, 0.121], [4.212, 4.885, 3.891], [12.296, 6.759, 10.924], [4.779, 6.645, 5.765], [1.346, 1.916, 3.759], [1.148, 0.119, 8.212], [5.786, 14.483, 12.745], [7.973, 6.556, 7.582], [9.405, 5.272, 3.75], [14.259, 9.384, 14.23], [11.608, 12.664, 4.672], [9.213, 9.769, 11.176], [3.004, 2.041, 11.304], [9.064, 6.906, 13.826], [6.833, 0.31, 1.956], [4.631, 9.918, 7.392], [2.816, 11.675, 7.19], [5.136, 14.218, 5.759], [4.562, 7.103, 0.254], [5.12, 10.705, 11.437], [14.181, 12.015, 2.288], [11.966, 8.861, 2.852]], "Sb": [[9.287, 12.613, 7.833], [4.258, 14.16, 2.052], [7.465, 6.943, 2.932], [9.585, 3.19, 2.08], [9.309, 3.236, 12.393], [7.084, 10.648, 0.463], [1.672, 13.763, 13.488], [11.494, 2.098, 4.025], [7.092, 4.157, 9.122], [11.505, 13.702, 11.42], [11.384, 14.26, 2.411], [14.2, 11.94, 4.976], [1.412, 6.706, 11.04], [11.759, 9.337, 7.141], [2.32, 9.108, 3.585], [1.484, 10.765, 10.809]], "Se": [[6.766, 11.584, 9.751], [4.109, 1.171, 4.342], [10.095, 7.669, 8.31], [11.092, 14.054, 6.576], [3.74, 13.882, 7.715], [3.045, 8.257, 6.302]], "Te": [[13.686, 3.304, 2.489], [10.012, 10.568, 5.205], [6.954, 8.248, 5.831], [3.908, 8.947, 9.773], [13.888, 5.94, 8.01], [5.185, 9.151, 2.079], [7.181, 0.519, 7.044], [13.317, 3.409, 6.877], [14.615, 0.442, 5.636], [0.647, 1.758, 12.888], [2.618, 11.999, 4.555], [7.236, 5.713, 11.446], [6.613, 5.244, 0.78], [9.32, 11.882, 12.908], [11.594, 6.406, 4.649], [8.415, 13.293, 3.357], [3.349, 4.617, 12.648], [2.067, 4.176, 5.423], [0.395, 11.789, 8.193], [14.283, 14.509, 1.653], [3.09, 13.643, 11.02], [4.908, 12.365, 14.277], [2.134, 8.589, 13.057], [8.579, 4.359, 6.059], [14.119, 12.119, 12.566], [9.172, 0.083, 9.977], [9.361, 8.455, 1.492], [1.732, 2.866, 9.089], [14.132, 8.655, 9.926], [7.12, 2.455, 3.467], [7.955, 0.686, 14.288], [14.022, 5.512, 12.632], [14.251, 9.023, 4.725], [5.813, 1.998, 10.549], [11.28, 11.145, 9.376], [13.12, 0.637, 9.539], [10.734, 4.144, 10.015], [10.873, 4.824, 14.143], [2.618, 6.28, 2.217], [11.495, 1.391, 13.205], [6.709, 8.892, 12.888], [4.062, 1.762, 0.222], [12.028, 11.078, 1.185], [13.277, 7.138, 1.208], [1.52, 10.72, 1.151], [4.628, 5.39, 8.195], [5.555, 12.016, 4.383], [11.092, 8.506, 12.723]]}}, "structure_relaxed_by_dft": {"cubic_cell_side_angstrom": 14.662, "positions_angstrom": {"Ge": [[13.241, 2.841, 11.333], [7.488, 13.217, 11.472], [8.868, 0.97, 4.954], [5.987, 3.886, 12.902], [11.568, 5.541, 7.311], [14.208, 5.899, 3.475], [3.76, 2.922, 7.144], [11.443, 2.105, 8.236], [1.96, 3.473, 0.243], [4.143, 4.804, 3.765], [12.287, 6.829, 11.061], [4.759, 6.542, 5.655], [1.383, 2.028, 3.813], [1.297, 0.045, 8.199], [5.804, 14.613, 12.817], [8.067, 6.433, 7.503], [9.5, 5.303, 3.781], [14.244, 9.367, 14.286], [11.619, 12.642, 4.761], [9.077, 9.856, 11.153], [3.077, 1.987, 11.342], [9.017, 6.996, 13.838], [6.794, 0.381, 1.946], [4.745, 9.82, 7.391], [2.941, 11.615, 7.208], [5.209, 14.249, 5.774], [4.485, 7.08, 0.231], [5.019, 10.764, 11.486], [14.143, 11.982, 2.266], [11.966, 8.922, 2.901]], "Sb": [[9.269, 12.7, 7.894], [4.21, 14.315, 2.079], [7.491, 6.91, 2.868], [9.668, 3.198, 2.124], [9.434, 3.237, 12.371], [7.06, 10.731, 0.451], [1.564, 13.792, 13.52], [11.58, 2.028, 4.051], [6.985, 4.253, 9.131], [11.587, 13.793, 11.432], [11.392, 14.213, 2.451], [14.189, 11.87, 4.974], [1.443, 6.669, 11.158], [11.573, 9.347, 7.204], [2.363, 9.088, 3.59], [1.51, 10.697, 10.799]], "Se": [[6.731, 11.651, 9.828], [4.116, 1.184, 4.434], [9.827, 7.86, 8.461], [11.139, 14.092, 6.641], [3.891, 13.826, 7.768], [3.113, 8.223, 6.277]], "Te": [[13.777, 3.318, 2.543], [9.886, 10.661, 5.283], [7.007, 8.045, 5.659], [3.959, 8.89, 9.782], [14.141, 5.932, 8.107], [5.188, 9.184, 2.08], [7.228, 0.575, 7.059], [13.353, 3.48, 6.849], [0.171, 0.441, 5.657], [0.705, 1.819, 13.017], [2.667, 11.977, 4.581], [7.237, 5.793, 11.422], [6.496, 5.162, 0.719], [9.277, 11.929, 12.945], [11.696, 6.472, 4.669], [8.339, 13.433, 3.344], [3.37, 4.718, 12.862], [2.059, 4.239, 5.441], [0.516, 11.718, 8.179], [14.182, 14.483, 1.613], [3.099, 13.83, 11.111], [4.896, 12.481, 14.33], [2.141, 8.621, 13.111], [8.795, 4.287, 6.083], [14.149, 12.137, 12.556], [9.206, 0.095, 10.004], [9.36, 8.48, 1.487], [1.856, 2.76, 9.079], [14.183, 8.628, 10.019], [7.169, 2.538, 3.442], [7.987, 0.716, 14.349], [14.023, 5.546, 12.706], [14.364, 8.97, 4.845], [5.852, 1.99, 10.667], [11.237, 11.162, 9.433], [13.267, 0.56, 9.571], [10.884, 4.199, 10.022], [10.833, 4.926, 14.124], [2.508, 6.277, 2.161], [11.615, 1.478, 13.197], [6.614, 8.981, 12.943], [4.182, 1.901, 0.309], [12.034, 11.071, 1.069], [13.241, 7.187, 1.254], [1.465, 10.675, 1.152], [4.549, 5.417, 8.148], [5.546, 12.026, 4.348], [11.001, 8.606, 12.775]]}}, "structure_as_vasp_had_left_it": {"cubic_cell_side_angstrom": 14.671, "positions_angstrom": {"Ge": [[13.253, 2.851, 11.351], [7.484, 13.228, 11.482], [8.883, 0.978, 4.957], [5.999, 3.888, 12.905], [11.58, 5.546, 7.324], [14.229, 5.91, 3.471], [3.763, 2.916, 7.146], [11.455, 2.099, 8.245], [1.954, 3.487, 0.252], [4.144, 4.795, 3.747], [12.294, 6.823, 11.064], [4.774, 6.535, 5.648], [1.387, 2.016, 3.814], [1.298, 0.035, 8.217], [5.793, 14.624, 12.826], [8.081, 6.436, 7.51], [9.51, 5.31, 3.778], [14.22, 9.388, 14.29], [11.626, 12.658, 4.769], [9.075, 9.86, 11.14], [3.074, 2.0, 11.351], [9.01, 7.002, 13.848], [6.794, 0.39, 1.949], [4.755, 9.818, 7.389], [2.947, 11.614, 7.205], [5.215, 14.252, 5.779], [4.488, 7.096, 0.217], [5.01, 10.771, 11.493], [14.154, 11.989, 2.27], [11.973, 8.929, 2.918]], "Sb": [[9.26, 12.722, 7.9], [4.207, 14.321, 2.085], [7.493, 6.919, 2.871], [9.672, 3.203, 2.11], [9.436, 3.234, 12.386], [7.068, 10.737, 0.45], [1.563, 13.795, 13.534], [11.599, 2.04, 4.044], [7.004, 4.246, 9.135], [11.596, 13.799, 11.453], [11.4, 14.224, 2.446], [14.204, 11.881, 4.988], [1.449, 6.658, 11.163], [11.591, 9.366, 7.214], [2.367, 9.087, 3.581], [1.521, 10.687, 10.804]], "Se": [[6.736, 11.656, 9.833], [4.114, 1.182, 4.441], [9.85, 7.861, 8.469], [11.143, 14.112, 6.65], [3.9, 13.824, 7.776], [3.124, 8.218, 6.267]], "Te": [[13.798, 3.321, 2.53], [9.884, 10.677, 5.299], [7.019, 8.053, 5.665], [3.955, 8.888, 9.783], [14.163, 5.933, 8.111], [5.186, 9.188, 2.09], [7.235, 0.578, 7.066], [13.361, 3.475, 6.846], [0.167, 0.429, 5.662], [0.706, 1.823, 13.033], [2.669, 11.981, 4.575], [7.247, 5.803, 11.425], [6.499, 5.171, 0.721], [9.275, 11.928, 12.952], [11.707, 6.478, 4.673], [8.35, 13.444, 3.34], [3.374, 4.725, 12.87], [2.061, 4.242, 5.44], [0.518, 11.724, 8.182], [14.199, 14.493, 1.608], [3.096, 13.844, 11.115], [4.889, 12.484, 14.34], [2.137, 8.627, 13.113], [8.812, 4.286, 6.085], [14.153, 12.142, 12.557], [9.21, 0.106, 10.022], [9.364, 8.498, 1.491], [1.851, 2.768, 9.085], [14.191, 8.622, 10.013], [7.168, 2.547, 3.45], [7.989, 0.721, 14.356], [14.03, 5.545, 12.724], [14.373, 8.968, 4.856], [5.85, 1.993, 10.669], [11.23, 11.176, 9.452], [13.283, 0.557, 9.589], [10.892, 4.206, 10.032], [10.836, 4.931, 14.146], [2.498, 6.28, 2.152], [11.626, 1.485, 13.221], [6.603, 8.977, 12.955], [4.183, 1.913, 0.321], [12.043, 11.079, 1.065], [13.235, 7.195, 1.253], [1.46, 10.675, 1.143], [4.563, 5.415, 8.149], [5.557, 12.03, 4.345], [11.002, 8.607, 12.773]]}}, "notes_on_the_results": {"why_null": "Values of youngs_modulus_gpa, bulk_modulus_gpa and shear_modulus_gpa that aren't known to be sound are left out."}, "run_times": ["melt and quench on a learned NEP in LAMMPS, and an anneal on PET-MAD-S 1.6, 6 runs (100 atoms): 755 to 1,022 s each on 4 vCPUs (Intel Xeon).", "r²SCAN+rVV10 relaxation in our DFT code, 6 runs (100 atoms): 99 to 248 s each on 8 vCPUs (AMD EPYC).", "r²SCAN optical spectrum and HSE06 levels in our DFT code, 6 runs (100 atoms): 114 to 246 s each on 16 vCPUs (AMD EPYC)."]}